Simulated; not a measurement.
{"formula": "Rb2CaI2Br2", "space_group": "I4/mmm", "property": "Bader charges", "method": {"name": "r²SCAN+rVV10, with Bader's analysis of the density", "program": "our DFT code", "known_error": "In our tests on over 100 crystals, our DFT code's and VASP's mean charges of an element differed by 0.01 e in the median, and by about 0.3 e at most, in perchlorates, where our DFT code's match a calculation with all the electrons."}, "notes": ["A Bader charge is not an oxidation state: in a salt it's usually smaller, and in an alloy it also counts how the atoms share the space.", "Our own script averages the atoms' charges, and gives any maximum of the density on a bond between two like atoms of a non-metal or metalloid to those atoms.", "The values leave out spin–orbit coupling.", "The remaining notes are on the crystal's structure and ground state.", "The gap of a halide in r²SCAN+rVV10 is typically 25 to 35% too narrow, by our tests.", "With spin–orbit coupling a gap in r²SCAN+rVV10 is usually too narrow, so it needn't be nearer the real one than the gap without."], "values": {"mean_charges_e": {"Rb": 0.86, "Ca": 1.53, "I": -0.81, "Br": -0.82}, "mean_basin_volumes_Å3": {"Rb": 31.4, "Ca": 13.2, "I": 62.2, "Br": 39.9}}, "structure": {"cell": {"a": 5.582, "c": 18.363}, "sites": [["Rb", "4e", 0, 0, 0.3655], ["Ca", "2a", 0, 0, 0], ["I", "4e", 0, 0, 0.1689], ["Br", "4c", 0, 0.5, 0]], "relaxed_in": "r²SCAN+rVV10", "starting_structure": "a calculated one from the Alexandria database"}, "ground_state": {"method": "r²SCAN+rVV10", "program": "our DFT code", "energy_above_hull_meV_per_atom": 7, "magnetic_order": "none"}, "notes_on_the_results": {"notes": ["The basins leave out 2% of the cell, where the density is under 0.001 electrons per bohr³."]}, "run_times": {"this_property": ["Our DFT code, r²SCAN+rVV10 single point with Bader charges (7 atoms, 147 k-points): 36 s on 4 vCPUs (Intel Xeon)."]}}